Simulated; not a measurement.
{"fragment": "CH2CCHC", "formula": "C4H3", "face": "Ru(10-15)", "about": "Part of a network of reactions for the thermal atomic layer deposition of Ru on itself. The slab was cut from the crystal at rev-vdW-DF2's lattice (a = 2.711, c = 4.276 Å), and is 7.2 Å thick, with its lowest 50% of atoms held. It has narrow (0001) terraces, between steps of both close-packed sorts. In rev-vdW-DF2's tests of this slab with Cl, CO and an adatom, a finer k-mesh than the energies' moved an energy of adsorption by up to 0.01 eV (0.6%), a wider cell (where the site was the same) by 0.01 eV (0.6%), and more held layers by 0.13 eV (7.0%), where the percentages are of those energies' mean size.", "method": "Plane-wave PAW DFT. rev-vdW-DF2 made the structures and vibrations, from starts that learned potentials proposed, and r²SCAN+rVV10, optB88-vdW and RPBE are single points on those structures. optB88-vdW is close kin to rev-vdW-DF2, so their agreement shows little, and RPBE has no dispersion, so it binds large fragments too weakly. A star marks what is adsorbed. Each fragment is alone in its cell on a clean face, where a film that grows is crowded and rough. Energies are electronic, with no zero-point energy unless they say so. The slab is Ru80, with its lowest 40 atoms held, in a cell of 1.35 nm² by 22.5 Å, with a dipole correction. Its k-mesh is 2×2 shifted for structures and 3×3 for energies, which are extrapolated from a Gaussian smearing of 0.2 eV. Each energy had a search for lower electronic states. rev-vdW-DF2's also tested for a magnet, and the other methods have spin only where it found one. Free molecules and solids were relaxed in rev-vdW-DF2 too, in cells and meshes of their own, and each method has one cutoff for them and the slab. Atoms count as bonded within 1.22 times the sum of their covalent radii plus 0.1 Å, and hollows of different stacking aren't told apart. Wavenumbers are with the slab held still, so by the reduced mass the stretch of a bond to one of its atoms is too low, by up to about half where that atom is much the lighter.", "search": "The learned potential PET-MAD relaxed 112 starts, which were made by docking it at random sites. It then tried 64 changes to the lowest. Another learned potential relaxed 144 more starts. DFT relaxed 3 of the proposed structures.", "known_errors": ["Against 9 binding energies of H, O and small molecules on Ru, Rh and Ir, derived from measurements, the mean absolute error was 0.33 eV (29% of the mean size) in rev-vdW-DF2, 0.49 (43%) in r²SCAN+rVV10, 0.33 (29%) in optB88-vdW and 0.29 (25%) in RPBE. In rev-vdW-DF2, all of them were too strong. RPBE's error is mostly that of NH₃ and two alkanes, which it binds too weakly or not at all. In rev-vdW-DF2, 7 differences between them of over 0.2 eV (0.61 on average) were 25% off, and 100% had the right sign. So rev-vdW-DF2 missed our pass mark (0.2 eV and 25%, with differences under 50% off and 85% right in sign). Trends between faces are barely tested. No measured case had a halogen, a precursor or a large ligand, or was on Mo or a compound.", "A random 75 early fragments were searched again, about three times as hard and from another seed. In rev-vdW-DF2 that found a state over 0.1 eV lower (3% of a mean formation energy) in 6 of them, by at most 0.8 eV. The larger ones among them had had about 50 to 65 starts on PET-MAD, where later ones have 112."], "first_starts_that_became_something_else_on_PET-MAD": {"cyclo[C(CH2)CCH]*": 1, "CH2CCC* + H*": 1, "CHCCHC* + H*": 1}, "formation_energy_eV": {"reaction": "4 CH4(g) → CH2CCHC* + 6.5 H2(g)", "rev-vdW-DF2": 2.97, "r²SCAN+rVV10": 3.31, "optB88-vdW": 3.1, "RPBE": 4.43, "range": "1.46 eV, 42% of their mean size (0.34 eV without RPBE)", "signs": "agree"}, "in_rev-vdW-DF2": {"bonded": "C to 3 Ru; C to 1 Ru (×2); C to 2 Ru", "bonds_to_the_slab_Å": {"C1–Ru(s)": [1.99, 2.03, 2.08], "C2–Ru(s)": [2.42], "C4–Ru(s)": [2.06, 2.13], "C5–Ru(s)": [2.24]}, "own_bonds_Å": {"C1–C2": 1.43, "C2–H3": 1.1, "C2–C4": 1.44, "C4–C5": 1.43, "C5–H6": 1.1, "C5–H7": 1.09}, "bader_charge_e": -0.89, "bader_charges_e": {"C1": -0.5, "C2": -0.08, "H3": 0.05, "C4": -0.29, "C5": -0.14, "H6": 0.03, "H7": 0.04}, "work_function_eV": {"clean": 4.87, "with_it": 4.76}, "d_band_centre_of_the_bonded_atoms_when_clean_eV": -1.45, "largest_move_of_a_slab_atom_Å": 0.14, "wavenumbers_cm-1": "188 222 269 303 371 413 478 533 651 678 806 864 934 1111 1161 1227 1321 1423 2977 2980 3104", "poses_and_their_eV_above_it_on_the_structures_mesh": [["C to 3 Ru; C to 1 Ru (×2); C to 2 Ru", 0.0], ["C to 3 Ru; C to 1 Ru (×2); C to 2 Ru", 0.07], ["C to 3 Ru; C to 1 Ru (×2); C to 2 Ru", 0.37]], "structure_Å": "C1 0.00 0.00 -0.03; C2 0.85 -0.42 1.05; H3 0.49 -1.21 1.73; C4 2.06 0.30 1.35; C5 3.09 -0.39 2.06; H6 2.81 -1.23 2.73; H7 4.01 0.12 2.32; Ru(s) 0.30 1.42 -1.44; Ru(s) 0.59 -1.36 -1.49; Ru(s) -1.88 -0.22 -0.64; Ru(s) 2.89 -1.08 -0.06; Ru(s) 2.64 1.63 -0.10"}, "run_times": ["a search for a fragment's poses with the learned potential PET-MAD (87 atoms): 524 s on 16 vCPUs (AMD EPYC).", "relaxations with a learned potential, and not DFT (87 atoms): 26 s on one shared H100.", "rev-vdW-DF2 relaxation of a slab, 4 runs (80 to 87 atoms): 45 to 172 s each on 16 vCPUs (AMD EPYC).", "rev-vdW-DF2 single point on a slab, with a search for lower electronic states, 3 runs (80 to 87 atoms): 29 to 984 s each on 16 vCPUs (AMD EPYC).", "r²SCAN+rVV10 single point on a slab, with a search for lower electronic states, 2 runs (80 to 87 atoms): 156 to 247 s each on 16 vCPUs (AMD EPYC).", "optB88-vdW single point on a slab, with a search for lower electronic states, 2 runs (80 to 87 atoms): 54 to 71 s each on 16 vCPUs (AMD EPYC).", "RPBE single point on a slab, with a search for lower electronic states, 2 runs (80 to 87 atoms): 37 to 50 s each on 16 vCPUs (AMD EPYC).", "rev-vdW-DF2 force constants of an adsorbate by finite differences in the DFT code, 2 runs (87 atoms): 479 to 537 s each on 16 vCPUs (AMD EPYC)."]}